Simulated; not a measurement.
{"formula": "Zr2ZnGa", "space_group": "P4/mmm", "property": "optical response and colour of a metal", "method": {"name": "r²SCAN", "program": "dft", "known_error": "In our tests on 21 metals, its reflectance near 633 nm missed the measured one by 4 percentage points in the median, but by 19 to 28 in copper, TiN and AuAl₂, and in an earlier test by 38 in VN."}, "notes": ["The spectrum is that of independent particles, without local fields or spin–orbit coupling. The free electrons' damping isn't calculated, but taken as 0.1 eV. The transitions between bands are smeared by 0.1 eV, and their lifetimes, which would smooth peaks and dips, are left out.", "A reflectance is a flat surface's at normal incidence, and the colour is that of its mirror reflection in daylight. They and ε are means over polarisations. The film is free-standing and has that mean ε, and the sunlight is AM1.5G. The sphere is far smaller than the wavelength, and a value for a range is a mean over photon energy.", "The lowest plasmon is taken as the first energy at which ε₁ rises through zero with an ε₂ under 2, or under 5 if that zero is sharp. The strongest peak of energy loss can lie far higher. Over 8 eV ε₁ often grazes zero, so the plasmon can be many eV wide, and another zero could have counted. Its energy hasn't been tested against measurement."], "structure": {"cell": {"a": 4.355, "c": 3.898}, "sites": [["Zr", "2e", 0, 0.5, 0.5], ["Zn", "1a", 0, 0, 0], ["Ga", "1c", 0.5, 0.5, 0]], "relaxed_in": "r²SCAN", "starting_structure": "a calculated one from the Alexandria database"}, "values": {"unscreened_plasma_energy_of_free_electrons_eV": 3.92, "least_unscreened_plasma_energy_over_polarisations_eV": 2.89, "polarisation_of_plasmon_and_onset": "across c", "lowest_plasmon_eV": 15.65, "interband_onset_eV": null, "reflectance_percent": {"450 nm": 49, "550 nm": 48, "633 nm": 51, "650 nm": 52}, "permittivity_at_633_nm": {"ε1": 0.97, "ε2": 18}, "interband_ε2": {"0.5 eV": 56, "0.75 eV": 42, "1 eV": 33, "1.25 eV": 22, "1.5 eV": 21, "2 eV": 17, "3 eV": 16, "5 eV": 8.6}, "colour_CIELAB": {"L*": 75, "a*": 2, "b*": 0, "C*": 2}, "sunlight_absorbed_by_an_opaque_piece_percent": 44, "daylight_through_a_10_nm_film_percent": 27, "width_of_hyperbolic_range_eV": 0.0, "absorption_of_a_small_sphere_in_water_um2_per_um3": {"400 to 700 nm": 15, "700 to 1350 nm": 5.9}, "mean_interband_ε2_from_800_to_2500_nm": 33}, "ground_state": {"method": "r²SCAN", "program": "dft", "energy_above_hull_meV_per_atom": 78, "magnetic_order": "none"}, "notes_on_the_results": {"notes": ["The free electrons' plasma energy is 3.92 eV (4.3 across c and 2.9 along c). The plasmon is given for light polarised across c, where the crystal conducts best. That polarisation's ε₁ first rises through zero at 1.55 eV, but with an ε₂ of 19 that is too damped to count as a plasmon. The lowest zero that is sharp, or has little loss, is the plasmon at 15.65 eV.", "For light polarised across c, the ε₂ of the transitions between bands is already over 1 at 0.3 eV, the lowest energy that is looked at, so no onset is given. A clear window, in which it stays under 1 just above the plasmon, is looked for only where the plasmon lies under 5 eV.", "At 633 nm, depending on the polarisation, it reflects 50% across c and 53% along c, a contrast of 4 points by the unrounded values.", "The absorption of a small sphere of it in water has no strong, clear peak between 0.5 and 5 eV, but rises to 56 μm² per μm³ by 5 eV. The sphere's plasmon needs ε₁ near −3.5 and a small ε₂.", "From 3.52 eV to 5.64 eV, ε₁ is negative for one polarisation and positive for another, and that is the widest of several such stretches. But to count as hyperbolic it has to be larger in size than ε₂ in both, and no such range is 0.05 eV wide. Within that stretch it comes nearest at 4.20 eV, where ε is −3.0 + 12i across c and 1.7 + 8.4i along c."]}, "run_times": {"this_property": ["r²SCAN single point with independent-particle optics (4 atoms, 784 k-points, 392-point k-mesh for the optics, 59 bands, k·p interpolation between the k-points): 41 s on 4 vCPUs (Intel Xeon)."]}}